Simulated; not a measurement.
{"series": "Selective deposition: a molecule's loss from a layer of each inhibitor on β-Si₃N₄(0001) with 6.0 OH and 6.0 NH per nm², by heat", "what_changes": "the inhibitor", "about": "These values are gathered from the members' own records, and the series may have further members that aren't given here. A pair of members is compared in the methods that have both. The methods disagree on it if two put it in opposite orders, each by more than any stated margin, and it's otherwise too close to tell if one is within that margin. Signs are counted likewise. A percentage is null where the mean size is within the margin. Agreement between methods doesn't show that they're right.", "quantities": [{"quantity": "the fastest reaction's effective free-energy barrier G at 250 °C, in eV, such that its rate for a site is (kT/h) exp(−G/kT)", "methods_and_checks": ["Each member is the first loss from one small, full layer, of a molecule from its better-held half (or of the nearest pairs, for a disulfide). A molecule's going back as it came is left out of the losses by heat. Which sorts were searched depends on what lies near those molecules, such as a proton of the face's, so a difference between members may be their packings' doing. A lower path, or another reaction altogether, may exist. Plane-wave PAW DFT on slabs in the DFT code. Learned potentials proposed the structures, r²SCAN+rVV10 converged them, and any other method is a single point on those. Energies have no zero-point terms. The fastest of the searched reactions is taken for each member, by transition-state theory at 250 °C and 10 Pa, so its sort can change along the series. No rate can exceed the gas's collisions with a site. A star marks what is bound to the surface, and an amorphous face is one small patch, whose sites may not be typical. A product can fall back until its by-product leaves, or until a further step uses it up, which is assumed to take a second. An H atom that splits off an arriving molecule on a metal is assumed not to return. This method's transition states missed our check against measurements: r²SCAN+rVV10 put 18 of 19, mostly of small molecules on silicon and metals, lower against the gas than experiments do, and was off by 0.38 eV on average (76% of their mean size, or 3.7 decades in a rate at 250 °C), and rev-vdW-DF2 by 0.30 eV (59%). A second check judged r²SCAN+rVV10's mean errors by pass marks that we fixed beforehand. Its measurements are mostly of small molecules, and its desorptions mostly of weakly bound ones, near 200 K. The 55 free-energy barriers to desorption from metals were 22% off, mostly too high, which passes, but is no better than guessing one value for all (rev-vdW-DF2 was 30% off, mostly too low, and misses). Without Au and Ag r²SCAN+rVV10's error is 32%, which would miss. The 31 on bare oxides and graphite were 18% off, which passes (rev-vdW-DF2 was 29% off, and misses). The 20 prefactors of desorption were 1.5 decades off, mostly too high, which only just passes, but is no better than guessing one value for all. The 16 free-energy barriers to a first reaction on metals were 26% off, mostly too low, which misses (rev-vdW-DF2 was 26% off, mostly too low, and misses). The 14 free-energy barriers to a layer's decomposition on metals were 51% off, mostly too high, which misses, and is no better than guessing one value for all (rev-vdW-DF2 was 50% off, and misses). The worst was four times too high, in a perfect layer that left its fragments no free site, and 3 more layers gave no value. The 10 chances that a precursor reacts at a collision were 4.2 decades off, too high in 8, which misses, and is no better than guessing one value for all (rev-vdW-DF2 was 4.0 decades off, too high in 8, and misses). About half of those references are our estimates from the dose that saturates a face, whereas the calculation is for its best site. The 12 chances that H₂ or CH₄ reacts at a collision with a metal were 1.6 decades off, too high in 12, which passes (rev-vdW-DF2 was 1.0 decades off, too high in 10, and passes). The 43 full layers' densities were 27% off, which misses. On metals the outcome was right for 42 of 43 molecules that react on heating, and 18 of 27 that leave whole, which misses. Another 5 of its slowest cases hadn't ended. No rate was checked for a precursor of Mo, Ru or Hf, on a native oxide, or for any precursor on a layer. These are calculated steps on ideal slabs, and no forecast of whether or where a film grows, even where the methods agree. A rule that we built on such steps called 22 of 50 published cases of selective deposition rightly (44%), where always saying “no selectivity” gets 25."], "members": [{"member": "SiMe₂(NMe₂)₂ [bis(dimethylamino)dimethylsilane]", "note": "C₄H₁₂NOSi* + H* → C₄H₁₃NOSi. In r²SCAN+rVV10 its products lie 1.85 eV above that top, which can matter more to its rate. In r²SCAN+rVV10 that rate is 10^-22.1 s⁻¹.", "r²SCAN+rVV10": 3.65, "rev-vdW-DF2": 3.27, "optB88-vdW": 3.63, "HSE06-D3(BJ)": 3.74, "ωB97M-V": 3.81}, {"member": "SiMe₃(NMe₂) [(dimethylamino)trimethylsilane]", "note": "C₃H₉OSi* + H* → C₃H₁₀OSi. The path rises to its products with no saddle. In r²SCAN+rVV10 that rate is 10^-21.7 s⁻¹.", "r²SCAN+rVV10": 3.6, "rev-vdW-DF2": 3.3, "optB88-vdW": 3.55, "HSE06-D3(BJ)": 3.74, "ωB97M-V": 3.69}], "agreement": {"margin": 0.05, "all methods": {"on_each_member's_sign": {"agree": 2, "disagree": 0}, "on_each_pair's_order": {"agree": 0, "disagree": 0, "too_close_to_tell": 1}}, "rev-vdW-DF2 against r²SCAN+rVV10": {"on_each_member's_sign": {"agree": 2, "disagree": 0}, "on_each_pair's_order": {"agree": 0, "disagree": 0, "too_close_to_tell": 1}, "mean_difference": -0.34, "mean_absolute_difference_as_percent_of_the_mean_size": 9.4, "mean_absolute_difference_in_changes_between_members_as_percent_of_their_mean_size": null}, "optB88-vdW against r²SCAN+rVV10": {"on_each_member's_sign": {"agree": 2, "disagree": 0}, "on_each_pair's_order": {"agree": 0, "disagree": 0, "too_close_to_tell": 1}, "mean_difference": -0.035, "mean_absolute_difference_as_percent_of_the_mean_size": 1.0, "mean_absolute_difference_in_changes_between_members_as_percent_of_their_mean_size": null}, "HSE06-D3(BJ) against r²SCAN+rVV10": {"on_each_member's_sign": {"agree": 2, "disagree": 0}, "on_each_pair's_order": {"agree": 0, "disagree": 0, "too_close_to_tell": 1}, "mean_difference": 0.115, "mean_absolute_difference_as_percent_of_the_mean_size": 3.2, "mean_absolute_difference_in_changes_between_members_as_percent_of_their_mean_size": null}, "ωB97M-V against r²SCAN+rVV10": {"on_each_member's_sign": {"agree": 2, "disagree": 0}, "on_each_pair's_order": {"agree": 0, "disagree": 0, "too_close_to_tell": 1}, "mean_difference": 0.125, "mean_absolute_difference_as_percent_of_the_mean_size": 3.4, "mean_absolute_difference_in_changes_between_members_as_percent_of_their_mean_size": null}}}]}